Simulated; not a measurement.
{"formula": "TiMn5Co6", "space_group": "Immm", "property": "relaxed structure and formation energy", "method": {"name": "r²SCAN", "program": "dft", "known_error": "On magnetic metals in our tests, it missed measured formation enthalpies by 0.08 eV per atom and volumes by 2% on average. Its competing phases and elements may have used any of our builds. Put on one zero, their energies agreed within 0.13 meV per atom in nine of ten, but about one magnetic run in fifty ended in another state."}, "notes": ["A learned potential took the relaxation's first steps, and DFT finished it. No distortion of lower symmetry was looked for, except any that an order of spins or orbitals brings, so the crystal may be unstable against one.", "The hull is built from a list of measured and predicted phases of these elements, in the same method. Most of those were relaxed by a learned potential and then loosely by DFT, which in a few left the potential's cell as it was.", "In our tests the cohesive energies of 22 transition metals missed by 0.4 eV per atom on average, and a compound carries its elements' errors in proportion.", "The states at the Fermi level are averaged over about 0.1 eV.", "A label such as Mn1 counts that element's sites, in the structure's order.", "The formation energy is relative to ω-Ti (lower in r²SCAN than its usual form), antiferromagnetic δ-Mn (lower in r²SCAN than its usual form) and ferromagnetic fcc Co (lower in r²SCAN than its usual form).", "Our list of phases has no other structure of this formula, so none was compared.", "r²SCAN puts the magnetic metals Cr, Fe and Co too low in energy beside many of their compounds, so one that has been made can seem unstable, most of all where that element is among its competing phases. In our tests, the formation energies of CoSb, Co₂P, Zr₂Co, HfCo₂, FeGe, FeSi and Cr₃Si lay about 0.1 to 0.2 eV per atom above measured ones, but those of Pt's alloys with Cr or Fe (CrPt₃, FePt, FePt₃ and Fe₃Pt) lay about as far below.", "r²SCAN can give a metal moments that are too large, or that the real one lacks, and can choose the wrong order.", "r²SCAN's large moments on Mn made several metals' volumes over 5% too large in our tests."], "structure": {"cell": {"a": 4.054, "b": 5.736, "c": 12.165}, "sites": [["Ti", "2a", 0, 0, 0], ["Mn", "2d", 0.5, 0, 0.5], ["Mn", "4i", 0, 0, 0.3336], ["Mn", "4j", 0.5, 0, 0.1676], ["Co", "4h", 0, 0.2489, 0.5], ["Co", "8l", 0, 0.2507, 0.1673]], "relaxed_in": "r²SCAN", "before_relaxation": {"source": "a calculated one from the Alexandria database", "space_group": "Immm", "cell": {"a": 4.075, "b": 5.736, "c": 12.229}, "sites": [["Ti", "2a", 0, 0, 0], ["Mn", "2d", 0.5, 0, 0.5], ["Mn", "4i", 0, 0, 0.3337], ["Mn", "4j", 0.5, 0, 0.1669], ["Co", "4h", 0, 0.2474, 0.5], ["Co", "8l", 0, 0.2513, 0.1678]]}}, "values": {"formation_energy_eV_per_atom": -0.22, "energy_above_hull_meV_per_atom": 32, "cohesive_energy_eV_per_atom": 4.32, "band_gap_eV": 0.0, "states_at_fermi_level_per_eV_per_atom": 0.6, "unenhanced_sommerfeld_coefficient_mJ_per_K2_per_mol_of_atoms": 1.41, "density_g_per_cm3": 7.94, "volume_Å3_per_atom": 11.79, "magnetic_order": "ferrimagnetic", "kind_of_order_is_decided_in_this_method": true, "net_moment_μB_per_formula_unit": 21.34, "dimensions_of_bonding": 3, "is_polar": false, "nearest_neighbours_Å": {"Mn–Co": 2.47, "Ti–Co": 2.49}, "neighbours": {"Ti": "8 Co at 2.49 Å and 6 Mn (2 at 2.87 and 4 at 2.88 Å)", "Mn1": "8 Co (4 at 2.48 and 4 at 2.49 Å), 4 Mn at 2.86 Å and 2 Ti at 2.87 Å", "Mn2": "8 Co at 2.48 Å and 6 Mn (4 at 2.86 and 2 at 2.87 Å)", "Mn3": "8 Co (2 at 2.47, 4 at 2.49 and 2 at 2.50 Å), 4 Mn (2 at 2.86 and 2 at 2.87 Å) and 2 Ti at 2.88 Å", "Co1": "6 Mn (4 at 2.48 and 2 at 2.50 Å), 2 Ti at 2.49 Å and 6 Co (1 at 2.86, 4 at 2.87 and 1 at 2.88 Å)", "Co2": "7 Mn (1 at 2.47, 3 at 2.48 and 3 at 2.49 Å), 1 Ti at 2.49 Å and 6 Co (3 at 2.86, 2 at 2.87 and 1 at 2.88 Å)"}, "lowest_mixture_of_other_formulas": [{"formula": "MnCo2", "space_group": "Cmmm", "share_of_atoms": 0.333, "formation_energy_eV_per_atom": -0.151, "structure_is_from": "our own calculations"}, {"formula": "Mn2Co", "space_group": "I4/mmm", "share_of_atoms": 0.333, "formation_energy_eV_per_atom": -0.227, "structure_is_from": "our own calculations"}, {"formula": "TiMnCo2", "space_group": "Fm-3m", "share_of_atoms": 0.333, "formation_energy_eV_per_atom": -0.378, "structure_is_from": "the Materials Project"}], "energy_above_that_mixture_meV_per_atom": 32}, "notes_on_the_results": {"notes": ["The relaxed crystal is itself among the listed phases, one from Alexandria."]}, "run_times": {"relaxation_and_ground_state": ["The learned potential PET-OMat, first guess at the structure, which DFT may not use (12 atoms): 7 s on 4 vCPUs (AMD EPYC).", "r²SCAN single point (12 atoms, 64 k-points, spin-polarised): 40 s on 4 vCPUs (AMD EPYC).", "r²SCAN single point (12 atoms, 320 k-points, spin-polarised, light settings): 35 s on 16 vCPUs (AMD EPYC).", "r²SCAN relaxation, 6 runs (spin-polarised): from 18 s (12 atoms, 243 k-points, 5 steps) to 97 s (48 atoms, 70 k-points, 7 steps) on 16 vCPUs (AMD EPYC), summing to 4.4 min.", "r²SCAN single point, 34 runs (spin-polarised): from 7 s (12 atoms, 320 k-points, light settings) to 49 s (24 atoms, 160 k-points, light settings) on 16 vCPUs (AMD EPYC), summing to 12 min.", "r²SCAN single point (24 atoms, 32 k-points, spin-polarised): 48 s on 4 vCPUs (AMD EPYC).", "r²SCAN single point with band energies (12 atoms, 576 k-points, bands at 249 k-points, spin-polarised): 29 s on 16 vCPUs (AMD EPYC).", "Together these used 4.7 vCPU-hours."]}}